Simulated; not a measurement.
{"formula": "Cu3NbS4", "space_group": "P-43m", "property": "electric field gradients and quadrupole couplings", "method": {"name": "r²SCAN", "program": "dft", "known_error": "In our tests on 74 crystals, 83 quadrupole couplings of various elements lay typically 10% from the measured ones, and within 25% four times in five, though small ones can be far off."}, "notes": ["The gradients are for atoms at rest. Vzz is the tensor's principal value of largest size. A coupling is the size of eQVzz/h, for the isotope's tabulated quadrupole moment Q (Stone, IAEA, INDC(NDS)-0833, 2021).", "The remaining notes are on the crystal's structure and ground state.", "r²SCAN puts Cu's and Ag's filled d levels too high, so such a compound's gap is typically 0.6 to 1.1 eV too narrow, and can close."], "values": {"sites": {"Cu": {"Vzz_1e21_V_per_m2": -1.33, "asymmetry": 0.0, "Vzz_axis": "along ⟨100⟩", "isotope": "63Cu", "quadrupole_coupling_size_MHz": 7.07, "highest_NQR_line_MHz": 3.54}, "Nb": {"Vzz_1e21_V_per_m2": 0.0}, "S": {"Vzz_1e21_V_per_m2": -4.2, "asymmetry": 0.0, "isotope": "33S", "quadrupole_coupling_size_MHz": 7.05, "highest_NQR_line_MHz": 3.53}}}, "structure": {"cell": {"a": 5.485}, "sites": [["Cu", "3c", 0, 0.5, 0.5], ["Nb", "1b", 0.5, 0.5, 0.5], ["S", "4e", 0.2568, 0.2568, 0.2568]], "relaxed_in": "r²SCAN", "starting_structure": "a measured one from the Crystallography Open Database"}, "ground_state": {"method": "r²SCAN", "program": "dft", "energy_above_hull_meV_per_atom": 0, "magnetic_order": "none"}, "notes_on_the_results": {"notes": ["By Löwdin's projections, Cu's d orbitals hold 9.73 electrons, and dxy + dx²−y² − (dxz + dyz)/2 − dz² is +0.04, with z along the axis of Vzz. These counts move charge from anions to cations, so they compare only between sites with like neighbours, and to about 0.03 electron. A positive imbalance makes Vzz more positive, but uneven p orbitals, which aren't counted, often outweigh it."]}, "run_times": {"this_property": ["r²SCAN single point with electric field gradients (8 atoms, 256 k-points): 4 s on 4 vCPUs (AMD EPYC).", "r²SCAN single point (8 atoms, 256 k-points): 10 s on 4 vCPUs (Intel Xeon).", "Together these used 56 vCPU-seconds."]}}